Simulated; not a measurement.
{"material": "amorphous Si₆₁B₂₆Ba₇Ti₆ oxide", "family": "silicate glasses and oxynitrides", "design": {"base": "Si", "second": "B", "second_percent": 26, "third": "Ba", "third_percent": 7, "fourth": "Ti", "fourth_percent": 6, "nitrogen": 0}, "nominal_atomic_percent": {"B": 9.29, "Ba": 2.5, "O": 64.29, "Si": 21.79, "Ti": 2.14}, "method": "One cell of this glass, which learned potentials quenched from the melt and DFT then relaxed. One cell's values scatter about the glass's. Springs kept the hot anions from pairing. So fast a quench leaves more disorder than a real glass has, and the composition may really crystallise or unmix. VASP then calculated the cells in r²SCAN+rVV10 at one k-point, without spin. A cell counts as relaxed if no force is over 0.15 eV/Å. A learned potential proposes how the ions follow a strain or a field, and directions in which it slides are pinned. That can leave one cell's modulus a fifth too high. The moduli are Voigt's averages, an upper bound. Neighbours are counted within 1.32 times the cation's usual distance to its three nearest anions, and their means are over the cations. The mean bond length averages each kind of bond's median. The formation energy is from the elements' crystals and molecules, whose runs had their own cutoff and k-meshes, with no correction. The electrons' responses are plain r²SCAN's. The spectrum is of independent electrons on a finer mesh, with the empty bands raised by HSE06's shift. Tauc's line is fitted where α is 30,000 to 100,000 per cm, and no gap is given where it ends well below the cells' lowest transitions. The index is at 633 nm, from ε∞ in a finite field, with that spectrum's dispersion.", "check_against_measurements": {"summary": "Against measurements on dense films and bulk glasses of oxides and oxynitrides, this method's mean error, and its root-mean-square error in a change, were: density 1% low and 5% (45 cases); Young's modulus 18% low and 21% (29 cases); index 1% high and 3% (34 cases); dielectric constant κ 3% low and 37% (76 cases); Tauc gap 13% low and 23% (31 cases, and 1 with no value). Over amorphous materials of all sorts, they were 1% high and 2% for 50 bond lengths, and 1% high and 13% for 53 coordination numbers. No formation energy or thermal conductivity was compared.", "properties": {"density": {"bar": "met", "least_change_taken_as_resolved": "12%"}, "Young's modulus": {"bar": "missed, with an error in a change of 21% (23% among films), against a bar of 11% and 64% for predicting no change", "least_change_taken_as_resolved": "26%"}, "refractive index": {"bar": "missed, with an error in a change of 4.1% among films, against a bar of 3.5% and 19% for predicting no change", "least_change_taken_as_resolved": "7%"}, "dielectric constant κ": {"bar": "missed, with an error in a change of 37% (45% among films), against a bar of 15% and 90% for predicting no change", "least_change_taken_as_resolved": "57%"}, "Tauc gap": {"bar": "missed, with an error in a change of 23%, against a bar of 9% and 39% for predicting no change", "least_change_taken_as_resolved": "26%"}, "mean bond length": {"bar": "missed, with an error in a change of 2.7% among films, against a bar of 2% and 22% for predicting no change", "least_change_taken_as_resolved": "4%"}, "mean coordination number": {"bar": "missed, with an error in a change of 13% (15% among films), against a bar of 10% and 69% for predicting no change", "least_change_taken_as_resolved": "17%"}}}, "atoms_in_the_cell": {"B": 8, "Ba": 3, "O": 63, "Si": 21, "Ti": 3}, "density_g_per_cm3": 2.591, "youngs_modulus_gpa": 55.339, "mean_coordination": 4.114, "mean_bond_length_angstrom": 1.78, "formation_energy_ev_per_atom": -2.953, "bulk_modulus_gpa": 36.827, "shear_modulus_gpa": 22.144, "failures": [], "structure_from_the_learned_potential": {"cubic_cell_side_angstrom": 11.274, "positions_angstrom": {"B": [[10.142, 6.097, 7.501], [3.102, 8.444, 7.254], [9.809, 9.613, 6.038], [6.319, 3.082, 5.204], [4.656, 4.964, 4.468], [4.852, 10.445, 7.713], [0.236, 1.878, 2.574], [3.082, 0.906, 7.991]], "Ba": [[5.644, 2.62, 1.447], [2.759, 2.129, 4.792], [5.349, 3.006, 8.24]], "O": [[4.388, 0.372, 8.153], [0.502, 0.964, 3.539], [8.58, 9.399, 6.615], [10.674, 8.574, 5.86], [1.846, 8.696, 6.796], [6.224, 0.104, 2.806], [2.925, 3.247, 0.021], [9.944, 3.08, 10.75], [2.619, 8.431, 0.878], [6.509, 7.951, 0.247], [7.854, 9.705, 1.649], [2.041, 0.159, 8.518], [9.629, 5.719, 10.811], [0.057, 6.772, 7.604], [2.012, 7.562, 9.725], [6.211, 10.3, 7.591], [4.57, 7.244, 10.02], [9.71, 2.352, 5.472], [1.075, 9.894, 10.444], [4.925, 4.682, 2.993], [4.004, 9.421, 7.42], [7.223, 3.098, 6.195], [7.973, 6.813, 4.763], [9.326, 4.962, 3.571], [6.27, 8.487, 5.72], [3.425, 1.752, 2.123], [4.515, 0.44, 4.96], [2.707, 5.782, 0.671], [3.186, 4.997, 4.637], [3.432, 7.131, 7.615], [8.94, 8.527, 10.896], [3.16, 5.139, 9.443], [2.412, 0.738, 11.076], [0.237, 7.721, 0.378], [6.701, 6.18, 7.016], [6.997, 10.387, 10.522], [8.684, 0.958, 9.738], [2.984, 2.082, 7.404], [7.074, 11.015, 5.232], [1.161, 6.664, 5.292], [0.007, 0.965, 9.987], [5.313, 6.223, 4.776], [7.098, 6.05, 2.48], [6.412, 2.158, 4.174], [7.763, 0.97, 0.919], [9.06, 6.622, 8.146], [6.888, 6.148, 9.609], [10.413, 2.687, 2.891], [6.167, 1.724, 10.287], [8.887, 0.342, 3.196], [0.8, 4.602, 10.44], [2.055, 6.787, 2.94], [10.041, 2.451, 8.144], [10.015, 4.946, 6.757], [4.524, 7.16, 2.122], [5.618, 5.479, 0.519], [5.163, 3.852, 5.286], [9.357, 7.236, 2.32], [0.762, 4.58, 3.787], [10.176, 10.853, 5.611], [7.943, 4.2, 8.312], [0.909, 2.152, 1.436], [10.899, 4.771, 1.448]], "Si": [[10.659, 4.301, 2.967], [2.366, 4.682, 10.812], [3.293, 6.754, 9.171], [5.952, 0.557, 4.368], [10.002, 1.874, 9.641], [10.621, 4.48, 11.144], [5.905, 6.699, 10.718], [0.631, 7.689, 6.401], [7.344, 0.717, 10.599], [5.543, 5.903, 2.131], [7.68, 5.779, 8.255], [7.04, 9.795, 6.294], [6.538, 6.9, 5.569], [7.722, 11.216, 2.188], [7.553, 9.171, 0.149], [1.499, 8.453, 10.969], [2.445, 1.915, 0.908], [1.847, 5.766, 4.175], [2.973, 7.055, 1.655], [8.457, 6.319, 3.31], [1.382, 0.135, 9.978]], "Ti": [[9.822, 7.247, 0.53], [10.051, 0.951, 4.453], [9.062, 3.379, 6.92]]}}, "structure_relaxed_by_dft": {"cubic_cell_side_angstrom": 11.281, "positions_angstrom": {"B": [[10.143, 6.118, 7.502], [3.109, 8.464, 7.216], [9.832, 9.591, 6.028], [6.342, 3.097, 5.202], [4.646, 4.956, 4.442], [4.896, 10.421, 7.709], [0.238, 1.883, 2.617], [3.153, 0.875, 8.048]], "Ba": [[5.765, 2.646, 1.456], [2.768, 2.134, 4.83], [5.357, 3.045, 8.251]], "O": [[4.473, 0.354, 8.166], [0.492, 0.984, 3.607], [8.602, 9.351, 6.592], [10.691, 8.555, 5.8], [1.849, 8.695, 6.749], [6.261, 0.097, 2.843], [2.888, 3.249, 11.272], [9.89, 3.058, 10.788], [2.559, 8.427, 0.869], [6.463, 7.949, 0.228], [7.825, 9.67, 1.645], [2.15, 0.112, 8.626], [9.566, 5.694, 10.81], [0.054, 6.798, 7.6], [1.982, 7.629, 9.684], [6.253, 10.224, 7.607], [4.514, 7.24, 10.023], [9.679, 2.354, 5.475], [1.008, 9.93, 10.499], [4.915, 4.676, 2.971], [4.001, 9.454, 7.359], [7.215, 3.132, 6.225], [7.957, 6.81, 4.721], [9.277, 4.934, 3.534], [6.276, 8.503, 5.659], [3.506, 1.84, 2.146], [4.592, 0.517, 5.039], [2.65, 5.784, 0.629], [3.171, 4.971, 4.614], [3.437, 7.154, 7.602], [8.897, 8.512, 10.865], [3.081, 5.16, 9.408], [2.427, 0.714, 11.184], [0.197, 7.674, 0.315], [6.719, 6.202, 6.988], [6.972, 10.394, 10.529], [8.761, 0.873, 9.774], [3.02, 2.054, 7.462], [7.127, 11.04, 5.271], [1.156, 6.624, 5.293], [0.089, 1.054, 9.987], [5.299, 6.22, 4.761], [7.069, 6.047, 2.433], [6.497, 2.177, 4.171], [7.8, 0.924, 0.929], [9.061, 6.64, 8.158], [6.844, 6.164, 9.577], [10.382, 2.664, 2.878], [6.256, 1.759, 10.284], [8.929, 0.267, 3.207], [0.739, 4.586, 10.419], [2.01, 6.75, 2.917], [10.021, 2.471, 8.17], [10.007, 4.963, 6.755], [4.476, 7.146, 2.092], [5.583, 5.471, 0.483], [5.165, 3.841, 5.256], [9.335, 7.223, 2.287], [0.722, 4.553, 3.783], [10.204, 10.855, 5.666], [7.952, 4.222, 8.321], [0.958, 2.174, 1.512], [10.878, 4.76, 1.439]], "Si": [[10.627, 4.277, 2.954], [2.309, 4.676, 10.783], [3.243, 6.776, 9.153], [6.015, 0.586, 4.397], [10.024, 1.87, 9.663], [10.575, 4.469, 11.147], [5.862, 6.702, 10.698], [0.635, 7.681, 6.371], [7.389, 0.7, 10.605], [5.509, 5.902, 2.095], [7.675, 5.802, 8.248], [7.071, 9.776, 6.283], [6.531, 6.908, 5.537], [7.746, 11.178, 2.2], [7.519, 9.161, 0.134], [1.447, 8.467, 10.96], [2.485, 1.944, 0.952], [1.82, 5.733, 4.157], [2.919, 7.044, 1.63], [8.431, 6.307, 3.268], [1.414, 0.148, 10.05]], "Ti": [[9.779, 7.236, 0.493], [10.041, 0.927, 4.495], [9.064, 3.397, 6.93]]}}, "run_times": ["melt and quench on the learned potential PET-MAD-S 1.6 (with VASP's single points, to correct its pressure), 6 runs (98 to 103 atoms): 6,328 to 7,019 s each on 4 vCPUs (AMD EPYC).", "r²SCAN+rVV10 relaxation in VASP, 6 runs (98 to 103 atoms): 583 to 1,561 s each on 16 vCPUs (AMD EPYC, Intel Xeon).", "r²SCAN response to a field in VASP, 4 runs (98 to 103 atoms): 1,439 to 1,794 s each on 16 vCPUs (AMD EPYC).", "r²SCAN response to a field in VASP (again, by damped steps, as the Born charges had missed their sum rule), 3 runs (98 to 103 atoms): 1,542 to 2,650 s each on 16 vCPUs (AMD EPYC, Intel Xeon).", "r²SCAN+rVV10 force constants in VASP, 4 runs (98 to 103 atoms): 673 to 883 s each on 16 vCPUs (AMD EPYC).", "r²SCAN+rVV10 elastic constants in VASP, 6 runs (98 to 103 atoms): 600 to 1,398 s each on 16 vCPUs (AMD EPYC, Intel Xeon).", "HSE06 levels in VASP, 4 runs (98 to 103 atoms): 199 to 258 s each on 16 vCPUs (AMD EPYC, Intel Xeon).", "r²SCAN optical spectrum in VASP, 4 runs (98 to 103 atoms): 370 to 864 s each on 16 vCPUs (AMD EPYC, Intel Xeon)."]}